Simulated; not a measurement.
{"material": "amorphous Ge₀.₉Al₀.₁O₁.₆₇N₀.₁₉ on Si", "family": "amorphous insulators on silicon, germanium and other cubic channels", "design": {"channel": "Si", "host": "Ge", "guest": "Al", "share": 0.1, "nitrogen": 0.1}, "what": "one periodic stack of amorphous Ge₀.₉Al₀.₁O₁.₆₇N₀.₁₉ and Si(001), with two interfaces", "formula": "Al4Ge40N10O87Si88", "method": "A stack is periodic, with two abrupt interfaces on Si(001), and has no native oxide, interlayer, hydrogen or fixed charge. The insulator has just enough extra anions to take the electrons of the faces' cut bonds. The insulator was melted and quenched between the faces by the learned potential PET-MAD, with every mass set to 25 u, under restraints that keep the channel whole, its back bonds free of anions, the anions apart and the film unpolarised. Then r²SCAN relaxed it for up to about eight steps at one k-point, with the channel's inner planes held, and lined up the two sides by the potentials at their atoms. The insulator's edges are medians over 6 cells of the glass alone, which PET-MAD quenched and r²SCAN relaxed. They are from PBE0 with 1/ε∞ of exact exchange, in one snapshot of PET-MAD's zero-point and 300 K vibrations. The channel's edges are HSE06's at r²SCAN's lattice, with the valence edge raised as spin–orbit coupling raises r²SCAN's. The code is our DFT code, but for the channel's lattice and spin–orbit shift and the glass's ε∞, which are VASP's.", "check_against_measurements": {"summary": "This method failed its check, against internal photoemission from one group on 12 channels and photoemission from seven groups on silicon. Between channels, a change in the insulator's conduction edge over the channel's valence edge was 0.68 eV off (root mean square), where 0.5 was allowed and predicting no change gives 0.70. A change of insulator was 0.69 eV off for electrons, against 0.64, and 0.87 for holes, against 0.92. Without silica, both were about twice as far off as predicting no change. Against internal photoemission, the conduction edges of insulators other than silica lay 0.5 eV too low on silicon, on average, and 0.5 eV too high on germanium. Barriers for holes were 0.7 eV too high on average, and Al₂O₃'s and HfO₂'s on silicon 0.9 to 2.3 eV too high. Nine of the alloy channels weren't compared, SiGe among them. The channel's gap, which the barrier for electrons subtracts, is unchecked, as are the density, the permittivity and the bonds.", "properties": {}}, "caveats": ["The potential feels no long-range field, and it sets where the ions near the interface end up, and so the interface's dipole. Melting eight pairs again in r²SCAN moved their mean barriers by up to 0.7 eV, and the standard errors leave that out.", "A stack has a gap if r²SCAN gives it over 0.3 eV at its one k-point. The others are averaged in, and the mean is unsound if they are the majority.", "By our own rule, a cell is partly crystallised if its cations' strongest Bragg peak is over half a perfect crystal's. Glassy ones have 0.15 to 0.4 of it, and some lie between.", "The hybrid's gaps of these glasses can miss those of real films by about 2 eV either way. Silica's is 9.9 eV against a measured 8.9 (Afanas'ev and Stesmans, 2000)."], "this_stack": {"electron_barrier_ev": null, "hole_barrier_ev": null, "r2scan_gap_at_one_k_point_ev": 0.113}, "mean_of_all_stacks": {"electron_barrier_ev": null, "hole_barrier_ev": null, "percent_with_a_gap": 10.0}, "partly_crystallised": false, "strongest_bragg_peak_of_the_cations": 0.187, "mean_atom_of_the_channel_faces": {"bonds_to_insulator_anions": 2.062, "bonds_to_insulator_cations": 0.0, "bonds_along_the_face": 0.0, "share_with_under_four_bonds": 0.0}, "largest_force_left_ev_angstrom": 0.127, "quench_ps": 13.8, "structure_from_learned_potential": {"lattice_angstrom": [[10.88, 0.0, 0.0], [0.0, 10.88, 0.0], [0.0, 0.0, 33.078]], "sites_fractional": [["Si", 0.01, 0.0098, 0.4132], ["Si", 0.2188, 0.2188, 0.415], ["Si", 0.9594, 0.4779, 0.4167], ["Si", 0.2606, 0.7648, 0.4099], ["Si", 0.4662, 0.9736, 0.4124], ["Si", 0.7632, 0.2639, 0.4157], ["Si", 0.5184, 0.5337, 0.4139], ["Si", 0.716, 0.7264, 0.4032], ["Si", 0.1169, 0.3756, 0.376], ["Si", 0.3671, 0.1236, 0.3719], ["Si", 0.1168, 0.8712, 0.37], ["Si", 0.3717, 0.6233, 0.3695], ["Si", 0.622, 0.3778, 0.3737], ["Si", 0.8685, 0.1225, 0.3724], ["Si", 0.6089, 0.8757, 0.3671], ["Si", 0.8642, 0.6121, 0.3682], ["Si", 0.9976, 0.2492, 0.3313], ["Si", 0.2455, 0.9975, 0.3293], ["Si", 0.9946, 0.7431, 0.3297], ["Si", 0.244, 0.495, 0.3312], ["Si", 0.4985, 0.249, 0.3317], ["Si", 0.7459, 0.9992, 0.3298], ["Si", 0.4923, 0.7459, 0.3271], ["Si", 0.7421, 0.4914, 0.3277], ["Si", 0.125, 0.125, 0.2878], ["Si", 0.375, 0.375, 0.2878], ["Si", 0.125, 0.625, 0.2878], ["Si", 0.375, 0.875, 0.2878], ["Si", 0.625, 0.125, 0.2878], ["Si", 0.875, 0.375, 0.2878], ["Si", 0.625, 0.625, 0.2878], ["Si", 0.875, 0.875, 0.2878], ["Si", 0.0, 0.0, 0.2467], ["Si", 0.25, 0.25, 0.2467], ["Si", 0.0, 0.5, 0.2467], ["Si", 0.25, 0.75, 0.2467], ["Si", 0.5, 0.0, 0.2467], ["Si", 0.75, 0.25, 0.2467], ["Si", 0.5, 0.5, 0.2467], ["Si", 0.75, 0.75, 0.2467], ["Si", 0.125, 0.375, 0.2056], ["Si", 0.375, 0.125, 0.2056], ["Si", 0.125, 0.875, 0.2056], ["Si", 0.375, 0.625, 0.2056], ["Si", 0.625, 0.375, 0.2056], ["Si", 0.875, 0.125, 0.2056], ["Si", 0.625, 0.875, 0.2056], ["Si", 0.875, 0.625, 0.2056], ["Si", 0.0, 0.25, 0.1645], ["Si", 0.25, 0.0, 0.1645], ["Si", 0.0, 0.75, 0.1645], ["Si", 0.25, 0.5, 0.1645], ["Si", 0.5, 0.25, 0.1645], ["Si", 0.75, 0.0, 0.1645], ["Si", 0.5, 0.75, 0.1645], ["Si", 0.75, 0.5, 0.1645], ["Si", 0.125, 0.125, 0.1233], ["Si", 0.375, 0.375, 0.1233], ["Si", 0.125, 0.625, 0.1233], ["Si", 0.375, 0.875, 0.1233], ["Si", 0.625, 0.125, 0.1233], ["Si", 0.875, 0.375, 0.1233], ["Si", 0.625, 0.625, 0.1233], ["Si", 0.875, 0.875, 0.1233], ["Si", 0.0041, 0.9958, 0.0813], ["Si", 0.2502, 0.2518, 0.0821], ["Si", 0.0001, 0.5028, 0.0834], ["Si", 0.2564, 0.7483, 0.0798], ["Si", 0.4994, 0.0009, 0.0825], ["Si", 0.7438, 0.2573, 0.0852], ["Si", 0.4957, 0.5076, 0.0796], ["Si", 0.7477, 0.7529, 0.0806], ["Si", 0.1304, 0.3846, 0.0432], ["Si", 0.3815, 0.1322, 0.0415], ["Si", 0.1367, 0.8778, 0.0375], ["Si", 0.3755, 0.627, 0.033], ["Si", 0.6297, 0.3841, 0.0415], ["Si", 0.871, 0.1321, 0.0482], ["Si", 0.6215, 0.8801, 0.0394], ["Si", 0.881, 0.6302, 0.0414], ["Si", 0.9759, 0.2735, 0.0091], ["Si", 0.2773, 0.0016, 0.9966], ["Si", 0.0347, 0.7202, 0.0003], ["Si", 0.2266, 0.5006, 0.9852], ["Si", 0.5278, 0.2396, 0.0014], ["Si", 0.7317, 0.0355, 0.0056], ["Si", 0.4835, 0.7921, 0.9903], ["Si", 0.7805, 0.4833, 0.0013], ["Ge", 0.6228, 0.0885, 0.4849], ["N", 0.8775, 0.3538, 0.4396], ["O", 0.6277, 0.6281, 0.887], ["O", 0.773, 0.0375, 0.5761], ["O", 0.8, 0.2398, 0.8279], ["O", 0.6289, 0.1342, 0.9886], ["O", 0.1819, 0.4966, 0.6555], ["O", 0.5559, 0.7736, 0.9473], ["Ge", 0.693, 0.6558, 0.7702], ["O", 0.1953, 0.3347, 0.7308], ["Ge", 0.155, 0.6017, 0.6932], ["O", 0.3327, 0.7057, 0.8787], ["O", 0.0642, 0.7753, 0.7609], ["O", 0.9398, 0.9585, 0.8961], ["O", 0.5537, 0.6335, 0.7378], ["Ge", 0.0439, 0.575, 0.8679], ["O", 0.6054, 0.9716, 0.7239], ["O", 0.0357, 0.7028, 0.6782], ["N", 0.3704, 0.3596, 0.5259], ["O", 0.4178, 0.4042, 0.7614], ["O", 0.5773, 0.2078, 0.89], ["O", 0.9904, 0.7957, 0.9609], ["Ge", 0.5307, 0.2988, 0.779], ["Ge", 0.8324, 0.6351, 0.6172], ["O", 0.2417, 0.0867, 0.9568], ["Ge", 0.646, 0.2867, 0.6965], ["O", 0.954, 0.5271, 0.613], ["O", 0.5034, 0.0231, 0.4571], ["O", 0.6776, 0.956, 0.8981], ["O", 0.0706, 0.6743, 0.5284], ["Ge", 0.1564, 0.2192, 0.9435], ["O", 0.8431, 0.2206, 0.5174], ["Ge", 0.8401, 0.8806, 0.4734], ["N", 0.1846, 0.4873, 0.8767], ["O", 0.9079, 0.7795, 0.6016], ["O", 0.2696, 0.2434, 0.4603], ["O", 0.1776, 0.7275, 0.6012], ["N", 0.6236, 0.6343, 0.4282], ["O", 0.0875, 0.118, 0.7216], ["O", 0.2951, 0.6545, 0.7114], ["Ge", 0.9182, 0.3415, 0.4941], ["O", 0.3224, 0.2489, 0.893], ["O", 0.5357, 0.8326, 0.8558], ["O", 0.8788, 0.3745, 0.9906], ["O", 0.2182, 0.301, 0.8146], ["O", 0.371, 0.7774, 0.7878], ["O", 0.5778, 0.5403, 0.5157], ["O", 0.0607, 0.7305, 0.881], ["Ge", 0.6262, 0.8015, 0.8994], ["O", 0.6806, 0.1968, 0.4498], ["Ge", 0.4918, 0.274, 0.5541], ["Ge", 0.7708, 0.5653, 0.9083], ["O", 0.7314, 0.5389, 0.9586], ["N", 0.0359, 0.9335, 0.561], ["O", 0.9411, 0.2916, 0.7596], ["Ge", 0.2027, 0.0554, 0.6907], ["O", 0.2136, 0.1463, 0.6471], ["O", 0.0248, 0.1891, 0.9719], ["Al", 0.6769, 0.5734, 0.6959], ["O", 0.4109, 0.2399, 0.5998], ["Ge", 0.261, 0.3952, 0.7739], ["Ge", 0.6948, 0.4872, 0.5466], ["Ge", 0.4231, 0.7386, 0.8354], ["N", 0.675, 0.2997, 0.7514], ["O", 0.9922, 0.56, 0.4559], ["O", 0.3321, 0.6231, 0.517], ["Ge", 0.051, 0.7691, 0.5729], ["Ge", 0.3201, 0.5593, 0.8991], ["O", 0.8536, 0.2606, 0.598], ["O", 0.7199, 0.8129, 0.7797], ["O", 0.2857, 0.9557, 0.5941], ["O", 0.9712, 0.9658, 0.4591], ["O", 0.7117, 0.5685, 0.814], ["Ge", 0.4846, 0.0802, 0.7266], ["Ge", 0.4248, 0.5038, 0.5026], ["Ge", 0.0188, 0.8291, 0.711], ["Ge", 0.2259, 0.2764, 0.5104], ["O", 0.8091, 0.0603, 0.7712], ["O", 0.9473, 0.0531, 0.6387], ["Al", 0.3901, 0.6493, 0.7545], ["O", 0.0935, 0.236, 0.894], ["O", 0.3445, 0.0159, 0.7128], ["Ge", 0.8837, 0.2037, 0.6459], ["Ge", 0.0603, 0.4175, 0.6329], ["O", 0.7306, 0.9743, 0.4944], ["Ge", 0.5915, 0.5087, 0.8452], ["O", 0.4737, 0.3064, 0.9608], ["O", 0.5616, 0.3523, 0.8278], ["O", 0.508, 0.2034, 0.6928], ["O", 0.1368, 0.9097, 0.6851], ["O", 0.8497, 0.4817, 0.5179], ["O", 0.7051, 0.4247, 0.882], ["Ge", 0.7498, 0.9342, 0.7453], ["Ge", 0.0478, 0.2743, 0.7205], ["O", 0.9237, 0.5194, 0.898], ["Ge", 0.742, 0.201, 0.5604], ["O", 0.1989, 0.7115, 0.4499], ["O", 0.3759, 0.8959, 0.9819], ["O", 0.7361, 0.6618, 0.6567], ["O", 0.362, 0.8703, 0.4219], ["Ge", 0.8077, 0.0302, 0.9163], ["N", 0.9869, 0.3146, 0.6701], ["O", 0.8687, 0.8877, 0.7117], ["N", 0.6421, 0.3468, 0.5693], ["O", 0.0023, 0.5722, 0.8166], ["O", 0.2117, 0.3654, 0.9602], ["O", 0.078, 0.349, 0.5042], ["Ge", 0.9104, 0.9804, 0.5932], ["Al", 0.9368, 0.62, 0.5005], ["Ge", 0.7203, 0.2622, 0.8722], ["O", 0.1092, 0.5981, 0.9843], ["O", 0.7572, 0.184, 0.6778], ["O", 0.0618, 0.5311, 0.732], ["O", 0.8547, 0.7543, 0.504], ["N", 0.2174, 0.1507, 0.548], ["O", 0.2354, 0.8769, 0.5147], ["O", 0.3192, 0.5691, 0.9514], ["Ge", 0.3084, 0.814, 0.6209], ["O", 0.4695, 0.588, 0.8203], ["Ge", 0.0848, 0.6206, 0.7746], ["O", 0.1431, 0.3362, 0.596], ["Ge", 0.2515, 0.2127, 0.6004], ["O", 0.2432, 0.5587, 0.7838], ["Ge", 0.9526, 0.8062, 0.9106], ["Ge", 0.8047, 0.2209, 0.7752], ["Ge", 0.1967, 0.9852, 0.5503], ["O", 0.8139, 0.1875, 0.908], ["O", 0.4697, 0.1486, 0.7757], ["O", 0.8025, 0.8293, 0.4254], ["Ge", 0.4646, 0.3049, 0.9083], ["O", 0.4537, 0.4608, 0.8899], ["O", 0.1129, 0.1153, 0.422], ["O", 0.7381, 0.6122, 0.5753], ["O", 0.7867, 0.5933, 0.7339], ["Al", 0.219, 0.7225, 0.5016], ["O", 0.8123, 0.9888, 0.9674], ["O", 0.6351, 0.4317, 0.6767], ["N", 0.5866, 0.1443, 0.5345], ["O", 0.4329, 0.4765, 0.45], ["Ge", 0.2003, 0.3227, 0.8664], ["O", 0.8013, 0.7388, 0.9073]]}, "structure_after_r2scan": {"lattice_angstrom": [[10.88, 0.0, 0.0], [0.0, 10.88, 0.0], [0.0, 0.0, 33.078]], "sites_fractional": [["Si", 0.0153, 0.0124, 0.4132], ["Si", 0.2258, 0.2176, 0.4138], ["Si", 0.9695, 0.4775, 0.4161], ["Si", 0.2672, 0.7647, 0.4098], ["Si", 0.4708, 0.9747, 0.4121], ["Si", 0.7704, 0.2629, 0.4163], ["Si", 0.5232, 0.5313, 0.4124], ["Si", 0.7258, 0.725, 0.4025], ["Si", 0.1235, 0.3756, 0.3757], ["Si", 0.3715, 0.1221, 0.3709], ["Si", 0.1199, 0.8705, 0.3707], ["Si", 0.3745, 0.6238, 0.3687], ["Si", 0.6275, 0.3739, 0.3737], ["Si", 0.8719, 0.1226, 0.3723], ["Si", 0.6156, 0.878, 0.368], ["Si", 0.8722, 0.6079, 0.3673], ["Si", 0.9998, 0.2503, 0.3315], ["Si", 0.2465, 0.997, 0.3295], ["Si", 0.997, 0.7444, 0.3297], ["Si", 0.2464, 0.4961, 0.3306], ["Si", 0.5006, 0.2493, 0.3312], ["Si", 0.7485, 0.0006, 0.3296], ["Si", 0.4965, 0.7487, 0.3281], ["Si", 0.7434, 0.4917, 0.3281], ["Si", 0.125, 0.125, 0.2878], ["Si", 0.375, 0.375, 0.2878], ["Si", 0.125, 0.625, 0.2878], ["Si", 0.375, 0.875, 0.2878], ["Si", 0.625, 0.125, 0.2878], ["Si", 0.875, 0.375, 0.2878], ["Si", 0.625, 0.625, 0.2878], ["Si", 0.875, 0.875, 0.2878], ["Si", 0.0, 0.0, 0.2467], ["Si", 0.25, 0.25, 0.2467], ["Si", 0.0, 0.5, 0.2467], ["Si", 0.25, 0.75, 0.2467], ["Si", 0.5, 0.0, 0.2467], ["Si", 0.75, 0.25, 0.2467], ["Si", 0.5, 0.5, 0.2467], ["Si", 0.75, 0.75, 0.2467], ["Si", 0.125, 0.375, 0.2056], ["Si", 0.375, 0.125, 0.2056], ["Si", 0.125, 0.875, 0.2056], ["Si", 0.375, 0.625, 0.2056], ["Si", 0.625, 0.375, 0.2056], ["Si", 0.875, 0.125, 0.2056], ["Si", 0.625, 0.875, 0.2056], ["Si", 0.875, 0.625, 0.2056], ["Si", 0.0, 0.25, 0.1645], ["Si", 0.25, 0.0, 0.1645], ["Si", 0.0, 0.75, 0.1645], ["Si", 0.25, 0.5, 0.1645], ["Si", 0.5, 0.25, 0.1645], ["Si", 0.75, 0.0, 0.1645], ["Si", 0.5, 0.75, 0.1645], ["Si", 0.75, 0.5, 0.1645], ["Si", 0.125, 0.125, 0.1233], ["Si", 0.375, 0.375, 0.1233], ["Si", 0.125, 0.625, 0.1233], ["Si", 0.375, 0.875, 0.1233], ["Si", 0.625, 0.125, 0.1233], ["Si", 0.875, 0.375, 0.1233], ["Si", 0.625, 0.625, 0.1233], ["Si", 0.875, 0.875, 0.1233], ["Si", 0.0046, 0.9947, 0.0816], ["Si", 0.25, 0.2513, 0.0821], ["Si", 0.0013, 0.501, 0.0832], ["Si", 0.2576, 0.7473, 0.0797], ["Si", 0.5002, 0.0004, 0.0823], ["Si", 0.7444, 0.2559, 0.0852], ["Si", 0.4959, 0.5073, 0.0796], ["Si", 0.7485, 0.7519, 0.0807], ["Si", 0.1298, 0.3811, 0.0422], ["Si", 0.3807, 0.1313, 0.0411], ["Si", 0.1367, 0.8765, 0.0379], ["Si", 0.3761, 0.6246, 0.0319], ["Si", 0.628, 0.3819, 0.0415], ["Si", 0.8707, 0.1288, 0.0483], ["Si", 0.6222, 0.8778, 0.039], ["Si", 0.8808, 0.6286, 0.0412], ["Si", 0.9742, 0.2704, 0.0097], ["Si", 0.2778, 0.9979, 0.9971], ["Si", 0.0374, 0.7165, 0.0011], ["Si", 0.2281, 0.4967, 0.9871], ["Si", 0.5287, 0.2363, 0.0012], ["Si", 0.7315, 0.0335, 0.0061], ["Si", 0.4825, 0.7889, 0.9914], ["Si", 0.7804, 0.4795, 0.0024], ["Ge", 0.6307, 0.0835, 0.484], ["N", 0.8858, 0.3547, 0.4388], ["O", 0.632, 0.6244, 0.8867], ["O", 0.7994, 0.0287, 0.5708], ["O", 0.8105, 0.2473, 0.8276], ["O", 0.6299, 0.1317, 0.9878], ["O", 0.1959, 0.4929, 0.6559], ["O", 0.5525, 0.7667, 0.9476], ["Ge", 0.7071, 0.6538, 0.7712], ["O", 0.2078, 0.332, 0.7305], ["Ge", 0.1703, 0.5954, 0.6946], ["O", 0.3307, 0.6967, 0.8758], ["O", 0.0753, 0.7698, 0.7613], ["O", 0.9402, 0.9503, 0.8959], ["O", 0.5729, 0.6256, 0.7374], ["Ge", 0.0464, 0.567, 0.8689], ["O", 0.6218, 0.9748, 0.7225], ["O", 0.0528, 0.6988, 0.6787], ["N", 0.3885, 0.3537, 0.5247], ["O", 0.4241, 0.4102, 0.7609], ["O", 0.5838, 0.2043, 0.8882], ["O", 0.995, 0.797, 0.9621], ["Ge", 0.5395, 0.3028, 0.7773], ["Ge", 0.8513, 0.6295, 0.6165], ["O", 0.2397, 0.082, 0.9573], ["Ge", 0.6671, 0.2853, 0.6957], ["O", 0.9718, 0.5205, 0.611], ["O", 0.5053, 0.0306, 0.4563], ["O", 0.68, 0.9489, 0.898], ["O", 0.0911, 0.6681, 0.5289], ["Ge", 0.1547, 0.216, 0.9451], ["O", 0.8644, 0.2162, 0.5164], ["Ge", 0.852, 0.8756, 0.4731], ["N", 0.1875, 0.4792, 0.876], ["O", 0.93, 0.7709, 0.6005], ["O", 0.284, 0.239, 0.4587], ["O", 0.2026, 0.7197, 0.6017], ["N", 0.6287, 0.6326, 0.4252], ["O", 0.103, 0.1156, 0.7199], ["O", 0.3125, 0.6376, 0.7135], ["Ge", 0.9344, 0.3397, 0.4926], ["O", 0.3331, 0.242, 0.8893], ["O", 0.5361, 0.8271, 0.8565], ["O", 0.8789, 0.3722, 0.9908], ["O", 0.2215, 0.2951, 0.8139], ["O", 0.3822, 0.7694, 0.7857], ["O", 0.5959, 0.5357, 0.5137], ["O", 0.0625, 0.7222, 0.8824], ["Ge", 0.6252, 0.796, 0.9006], ["O", 0.6904, 0.1987, 0.4517], ["Ge", 0.5096, 0.2687, 0.553], ["Ge", 0.7733, 0.5606, 0.9097], ["O", 0.7289, 0.5314, 0.9591], ["N", 0.0643, 0.9265, 0.5634], ["O", 0.9524, 0.2867, 0.758], ["Ge", 0.2165, 0.0513, 0.689], ["O", 0.2243, 0.1376, 0.6442], ["O", 0.0203, 0.1867, 0.9716], ["Al", 0.6998, 0.5725, 0.6966], ["O", 0.4285, 0.2375, 0.5991], ["Ge", 0.2671, 0.3926, 0.7748], ["Ge", 0.7121, 0.4837, 0.5455], ["Ge", 0.4258, 0.7343, 0.8345], ["N", 0.6862, 0.2978, 0.7508], ["O", 0.0051, 0.5574, 0.4556], ["O", 0.3506, 0.6184, 0.5169], ["Ge", 0.0755, 0.7616, 0.5737], ["Ge", 0.3213, 0.5533, 0.8993], ["O", 0.8658, 0.2519, 0.5978], ["O", 0.7289, 0.8126, 0.7793], ["O", 0.3175, 0.9473, 0.5922], ["O", 0.9764, 0.9706, 0.4594], ["O", 0.7189, 0.5646, 0.8143], ["Ge", 0.5003, 0.0828, 0.7239], ["Ge", 0.4417, 0.4987, 0.5017], ["Ge", 0.0327, 0.8246, 0.7118], ["Ge", 0.2431, 0.2716, 0.5089], ["O", 0.8185, 0.0599, 0.7729], ["O", 0.96, 0.0444, 0.6384], ["Al", 0.4093, 0.6325, 0.7567], ["O", 0.1003, 0.2268, 0.894], ["O", 0.3626, 0.0168, 0.7085], ["Ge", 0.9006, 0.1965, 0.6454], ["Ge", 0.0779, 0.4133, 0.632], ["O", 0.7286, 0.9591, 0.49], ["Ge", 0.5964, 0.5061, 0.8458], ["O", 0.4775, 0.3021, 0.9596], ["O", 0.5683, 0.3511, 0.8262], ["O", 0.5278, 0.205, 0.69], ["O", 0.1516, 0.9049, 0.6863], ["O", 0.8677, 0.4797, 0.5179], ["O", 0.7074, 0.4209, 0.8821], ["Ge", 0.7631, 0.9343, 0.7459], ["Ge", 0.0613, 0.2715, 0.7195], ["O", 0.9239, 0.51, 0.8974], ["Ge", 0.7604, 0.1944, 0.5582], ["O", 0.2098, 0.7075, 0.45], ["O", 0.3759, 0.8929, 0.9816], ["O", 0.7607, 0.6599, 0.6571], ["O", 0.3701, 0.8683, 0.4216], ["Ge", 0.8099, 0.0232, 0.9168], ["N", 0.0045, 0.3087, 0.6684], ["O", 0.8844, 0.8887, 0.7129], ["N", 0.6606, 0.3411, 0.5664], ["O", 0.0045, 0.5705, 0.8171], ["O", 0.2146, 0.362, 0.9584], ["O", 0.0951, 0.3453, 0.5027], ["Ge", 0.9326, 0.9748, 0.5916], ["Al", 0.9556, 0.6186, 0.5006], ["Ge", 0.7278, 0.2594, 0.8722], ["O", 0.1105, 0.5963, 0.9834], ["O", 0.7791, 0.1797, 0.6795], ["O", 0.0716, 0.5258, 0.7323], ["O", 0.8765, 0.7548, 0.5055], ["N", 0.2373, 0.1458, 0.547], ["O", 0.2566, 0.8711, 0.514], ["O", 0.3205, 0.5644, 0.9511], ["Ge", 0.3399, 0.804, 0.6181], ["O", 0.4785, 0.5856, 0.8181], ["Ge", 0.0909, 0.6147, 0.7757], ["O", 0.1627, 0.3344, 0.5951], ["Ge", 0.2694, 0.21, 0.599], ["O", 0.2461, 0.5526, 0.7863], ["Ge", 0.9552, 0.7996, 0.9121], ["Ge", 0.8154, 0.2212, 0.7757], ["Ge", 0.222, 0.9795, 0.5499], ["O", 0.8209, 0.1796, 0.9064], ["O", 0.4769, 0.1536, 0.772], ["O", 0.8245, 0.8131, 0.4258], ["Ge", 0.4703, 0.3003, 0.9073], ["O", 0.4574, 0.457, 0.8883], ["O", 0.1167, 0.1185, 0.4222], ["O", 0.7518, 0.6074, 0.5757], ["O", 0.8068, 0.5969, 0.7353], ["Al", 0.2373, 0.717, 0.5011], ["O", 0.8123, 0.9853, 0.9678], ["O", 0.6662, 0.4303, 0.6757], ["N", 0.6034, 0.1366, 0.5347], ["O", 0.4413, 0.4733, 0.4492], ["Ge", 0.2057, 0.3143, 0.8666], ["O", 0.8047, 0.7311, 0.9099]]}, "definitions": "The barrier for holes is the channel's valence edge less the insulator's, and that for electrons is the insulator's conduction edge less the channel's. By our own rule, the glass's valence edge passes over one filled level for every 20 anions, which in oxides usually puts it 0.2 to 0.7 eV under the highest, and with nitrogen can put it further. Its conduction edge passes over up to as many empty levels that are spread over fewer than ten atoms.", "notes_on_the_results": {"why_null": "Most of this design's stacks have no gap, so charge can cross their interfaces and pin the line-up. The mean barriers are left null, as are those of each stack with no gap."}, "run_times": ["r²SCAN and HSE06 on the channel's crystal in our DFT code (8 atoms): 26 s on 16 vCPUs (Intel Xeon).", "melt, quench and vibrations of the glass with PET-MAD, 6 runs (117 atoms): 1,802 to 2,969 s each on 4 vCPUs (AMD EPYC, Intel Xeon).", "r²SCAN relaxation of the glass in our DFT code, 6 runs (117 atoms): 127 to 879 s each on 16 vCPUs (AMD EPYC, Intel Xeon).", "levels of the glass in our DFT code, once with HSE06 and twice with dielectric-dependent PBE0, 6 runs (117 atoms): 381 to 1,161 s each on 16 vCPUs (AMD EPYC, Intel Xeon).", "melt and quench of the insulator on the channel with PET-MAD, 10 runs (229 atoms): 546 to 2,068 s each on 16 vCPUs (AMD EPYC, Intel Xeon).", "r²SCAN relaxation of the stack in our DFT code, 10 runs (229 atoms): 94 to 533 s each on 16 vCPUs (AMD EPYC, Intel Xeon)."]}